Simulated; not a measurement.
{"formula": "Ag2Au2Zn5", "space_group": "C2/m", "property": "optical response and colour of a metal", "method": {"name": "r²SCAN", "program": "dft", "known_error": "In our tests on 21 metals, its reflectance near 633 nm missed the measured one by 4 percentage points in the median, but by 19 to 28 in copper, TiN and AuAl₂, and in an earlier test by 38 in VN."}, "notes": ["The spectrum is that of independent particles, without local fields or spin–orbit coupling. The free electrons' damping isn't calculated, but taken as 0.1 eV. The transitions between bands are smeared by 0.1 eV, and their lifetimes, which would smooth peaks and dips, are left out.", "A reflectance is a flat surface's at normal incidence, and the colour is that of its mirror reflection in daylight. They and ε are means over polarisations. The film is free-standing and has that mean ε, and the sunlight is AM1.5G. The sphere is far smaller than the wavelength, and a value for a range is a mean over photon energy.", "r²SCAN puts the filled d bands of Ag and Au too high, so any transitions from them begin too low, in a true metal by some tenths of an eV.", "The lowest plasmon is taken as the first energy at which ε₁ rises through zero with an ε₂ under 2, or under 5 if that zero is sharp."], "values": {"unscreened_plasma_energy_of_free_electrons_eV": 7.12, "least_unscreened_plasma_energy_over_polarisations_eV": 6.58, "polarisation_of_plasmon_and_onset": "in the direction in which the crystal conducts best", "lowest_plasmon_eV": null, "interband_onset_eV": null, "reflectance_percent": {"450 nm": 70, "550 nm": 73, "633 nm": 77, "650 nm": 79}, "permittivity_at_633_nm": {"ε1": -19, "ε2": 15}, "interband_ε2": {"0.5 eV": 123, "0.75 eV": 59, "1 eV": 38, "1.25 eV": 30, "1.5 eV": 25, "2 eV": 15, "3 eV": 9.2, "5 eV": 3.6}, "plasmonic_quality_−ε1/ε2_at_633_nm": 1.2, "colour_CIELAB": {"L*": 89, "a*": 2, "b*": 2, "C*": 3}, "sunlight_absorbed_by_an_opaque_piece_percent": 21, "daylight_through_a_10_nm_film_percent": 23, "width_of_hyperbolic_range_eV": 0.0, "absorption_of_a_small_sphere_in_water_um2_per_um3": {"400 to 700 nm": 13, "700 to 1350 nm": 2.3}, "mean_interband_ε2_from_800_to_2500_nm": 49}, "structure": {"cell": {"a": 22.697, "b": 4.379, "c": 2.879, "beta": 93.83}, "sites": [["Ag", "4i", 0.1086, 0, 0.6646], ["Au", "4i", 0.3324, 0, 0.7996], ["Zn", "2a", 0, 0, 0], ["Zn", "4i", 0.2312, 0, 0.2417], ["Zn", "4i", 0.4469, 0, 0.7721]], "relaxed_in": "r²SCAN", "starting_structure": "a calculated one from the Alexandria database"}, "ground_state": {"method": "r²SCAN", "program": "dft", "energy_above_hull_meV_per_atom": 68, "magnetic_order": "none"}, "notes_on_the_results": {"notes": ["The free electrons' plasma energy is 7.12 eV (7.8 along b, 7.0 at 7° from a and 6.6 nearly perpendicular to the ab plane). The plasmon is given for light polarised in the direction in which the crystal conducts best. That polarisation's ε₁ first rises through zero at 9.36 eV, but with an ε₂ of 2.0 that is too damped to count as a plasmon. With such a loss a zero counts only if its width is under a fifth of its energy, and this one's width is more than that energy. That polarisation has no plasmon up to 22 eV.", "For light polarised in the direction in which the crystal conducts best, the ε₂ of the transitions between bands is already over 1 at 0.3 eV, the lowest energy that is looked at, so no onset is given.", "At 633 nm, depending on the polarisation, the reflectance runs from 75 to 79%, a contrast of 4 points.", "The absorption of a small sphere of it in water has no strong, clear peak between 0.5 and 5 eV, but rises to 142 μm² per μm³ by 5 eV. The sphere's plasmon needs ε₁ near −3.5 and a small ε₂.", "The remaining notes are on the crystal's structure and ground state.", "The crystal's relaxation began in space group P-1 with 9 atoms in the primitive cell, and ended within 0.03 Å of the higher symmetry of space group C2/m."]}, "run_times": {"this_property": ["r²SCAN single point with independent-particle optics (9 atoms, 462 k-points, 231-point k-mesh for the optics, 114 bands, k·p interpolation between the k-points): 71 s on 16 vCPUs (AMD EPYC)."]}}